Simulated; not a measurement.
{"formula": "Ru2TiSi", "space_group": "Fm-3m", "property": "Seebeck coefficient against doping and temperature", "of": {"carriers": "electrons"}, "method": {"name": "Boltzmann equation at a constant relaxation time, on r²SCAN's bands with spin–orbit coupling", "program": "The DFT code and BoltzTraP2 26.3.1", "known_error": "In our tests on six undoped semimetals at 300 K, it had the wrong sign in four, and missed the measured coefficients by 9 to 177 μV/K. In later tests with the DFT code on ScAs and WSi₂, whose bands overlap by over 1 eV, it had the right signs, and missed their small coefficients by up to 7 μV/K. In our tests on 18 doped crystals with gaps under 1 eV in r²SCAN, it missed 76 measured coefficients by 24 μV/K in the median, and nine in ten by under 100."}, "notes": ["BoltzTraP2 interpolated the bands from 78 k-points that symmetry leaves distinct, and misses further points near the edges by about 2 meV.", "In an intermetallic compound of a transition metal, HSE06 can make the gap far too wide.", "The undoped values hang on the gap, and the coefficient above all on the assumption that electrons and holes have the same relaxation time.", "Each mass is that of one parabolic band with as many electrons and the same conductivity or Seebeck coefficient. Those are of the electrons alone, and count the undoped crystal's own among them.", "While one sign of carrier conducts, the coefficient depends on how the relaxation time changes with energy, and not on its length. The second set of values has scattering in proportion to the density of states, which in doped crystals missed measurements by more, nearly always falling short, and sometimes had the wrong sign.", "Doping only moves the Fermi level in the static crystal's bands, which is crude at 10²¹ per cm³. Phonon drag and polarons are left out, and whether the crystal can be so doped or so heated isn't calculated.", "The remaining notes are on the crystal's structure and ground state.", "In an intermetallic compound, boride, carbide or silicide of a transition metal, the gap in r²SCAN can be too wide as well as too narrow."], "caution": "Some of these results are doubtful; see the notes after them.", "values": {"net_doping_per_cm3": [1e+18, 1e+19, 1e+20, 1e+21], "seebeck_coefficient_microvolt_per_K": {"300 K": [-5, -222, -117, -28], "600 K": [33, -26, -170, -63], "900 K": [38, 17, -134, -106]}, "seebeck_coefficient_with_scattering_by_density_of_states_microvolt_per_K": {"300 K": [132, -77, -80, -4], "600 K": [104, 82, -86, -9], "900 K": [94, 88, -3, -21]}, "conductivity_over_relaxation_time_1e18_per_ohm_m_s": {"300 K": [0.41, 0.71, 5.9, 46], "600 K": [2.4, 2.4, 5.9, 43], "900 K": [5.7, 5.6, 7.0, 39]}, "undoped_seebeck_coefficient_microvolt_per_K": {"300 K": 47, "600 K": 40, "900 K": 40}, "undoped_seebeck_coefficient_with_scattering_by_density_of_states_microvolt_per_K": {"300 K": 150, "600 K": 106, "900 K": 94}, "undoped_conductivity_over_relaxation_time_1e18_per_ohm_m_s": {"300 K": 0.42, "600 K": 2.4, "900 K": 5.7}, "undoped_carriers_of_each_sign_per_cm3": {"300 K": 2.5e+18, "600 K": 1.6e+19, "900 K": 4e+19}, "fermi_level_above_the_conduction_band_bottom_eV": {"300 K": [-0.05, -0.02, 0.07, 0.33], "600 K": [-0.07, -0.05, 0.05, 0.32], "900 K": [-0.09, -0.08, 0.01, 0.28]}, "conductivity_mass_in_electron_masses": {"300 K": [0.46, 0.46, 0.48, 0.62], "600 K": [0.49, 0.49, 0.5, 0.65], "900 K": [0.54, 0.54, 0.56, 0.72]}, "seebeck_mass_in_electron_masses": {"300 K": [0.94, 0.94, 0.95, 0.94], "600 K": [0.95, 0.95, 0.96, 1.1], "900 K": [1.0, 1.0, 1.0, 1.3]}, "highest_power_factor_over_relaxation_time_1e10_W_per_m_K2_s": {"300 K": 8.2, "600 K": 21, "900 K": 44}, "doping_at_that_power_factor_per_cm3": {"300 K": 8e+19, "600 K": 3e+20, "900 K": 1e+21}, "seebeck_coefficient_at_that_power_factor_microvolt_per_K": {"300 K": -132, "600 K": -123, "900 K": -106}, "gap_of_these_bands_eV": 0.08}, "structure": {"cell": {"a": 5.96}, "sites": [["Ru", "8c", 0.25, 0.25, 0.25], ["Ti", "4a", 0, 0, 0], ["Si", "4b", 0.5, 0.5, 0.5]], "relaxed_in": "r²SCAN", "starting_structure": "a calculated one from the Materials Cloud three-dimensional crystals database, as copied in the data set Massive Atomic Diversity"}, "ground_state": {"method": "r²SCAN", "program": "dft", "energy_above_hull_meV_per_atom": 0, "magnetic_order": "none"}, "notes_on_the_results": {"notes": ["The undoped crystal's own electrons and holes change the coefficient by 10 μV/K or more up to 10¹⁹ per cm³ at 300 K, up to 10²⁰ at 600 K and up to 10²⁰ at 900 K, and the second set's often at heavier doping and lower temperature too. Those values, of which some even have their sign reversed, hang on the gap, and on giving electrons and holes the same relaxation time. HSE06 gives these bands a gap of 0.71 eV.", "The bands have a gap of 0.08 eV, against a gap of 0.11 eV without spin–orbit coupling. A narrow gap or an overlap can change much with the method, and these results with it.", "Within 0.3 eV of their bottom, the conduction bands have minima at X (3 valleys). Valleys with a barrier of under 15 meV between them count as one.", "The highest power factor is sought among the dopings of 10¹⁷ to 10²¹ per cm³ that give the coefficient the carriers' own sign, and leave the Fermi level within 0.5 eV of the gap. At 900 K it is still rising at one of those limits."]}, "run_times": {"this_property": ["r²SCAN+SOC single point with band energies, 4 runs (4 atoms, 7×7×7 k-mesh): from 6 s (bands at 2 k-points) to 12 s (bands at 35 k-points) on 4 vCPUs (AMD EPYC), summing to 37 s.", "BoltzTraP2, band interpolation and Boltzmann transport (4 atoms, 6 bands, 78 irreducible k-points): 15 s on 4 vCPUs (Intel Xeon).", "BoltzTraP2, band interpolation and search for valleys (4 atoms, 6 bands, 78 irreducible k-points): 19 s on 4 vCPUs (Intel Xeon).", "Together these used 4.7 vCPU-minutes."]}}